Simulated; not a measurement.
{"property": "capture of carriers at a defect's level", "host": "α-Al₂O₃", "formula": "Al2O3", "space_group": "R-3c", "defect": "Re on a site of Al", "symbol": "Re_Al", "level": "(+4/+3)", "series": ["Capture at the levels of Re_Al in α-Al₂O₃", "Capture at the (+4/+3) level of Re_Al in α-Al₂O₃, alone and with a neighbouring defect", "Capture at the (+4/+3) level of defects on a site of Al in α-Al₂O₃", "Capture at the (+4/+3) level of Re on a cation's site, in several hosts"], "method": "Every value is calculated by DFT, and not measured, in our plane-wave PAW DFT code. Each is under its method's name: the screened hybrid HSE06; DD-r²SCAN, which is r²SCAN with a share of 1/ε∞ = 0.322 of unscreened exact exchange; the middle-range hybrid HISS; or plain r²SCAN, whose gap is too narrow. The cell has 190 sites, on r²SCAN's lattice, with one mean-value k-point and smooth cutoffs centred on 510 eV (HSE06 and HISS) and 540 eV (DD-r²SCAN and r²SCAN). Each charge's start came from a search of many sites, shapes and spins in r²SCAN and HSE06. HSE06 relaxed those starts. To find two states that a downhill path joins, one charge's structure is then given the other charge and relaxed. Each method relaxed both states at those spins, and followed each along the line through the minima, with closed shells kept unpolarised. Lower electronic states were searched for at both minima's structures, and not at the other points. The points take a looser SCF tolerance than the default, which moved a test's energy by under 0.2 meV. Where the carrier leaves its orbital on the defect, the difference of the two curves is extended as a straight line. Levels have Kumagai and Oba's correction (Phys. Rev. B 89, 195205), and count from that method's own band edges. The ions beyond the cell are added, as a second vibration that a point charge displaces, to the relaxation energies, Huang–Rhys factors, light, barriers and cross-sections. Cross-sections follow Alkauskas, Yan and Van de Walle (Phys. Rev. B 90, 075202), on each method's anharmonic curves. All take HSE06's electron–phonon coupling with the bands within 26 meV of the edge, uncorrected for the cell's charge, and a point charge's Sommerfeld factor at HSE06's harmonic mean mass. That analysis is by our own code. There is no spin–orbit coupling, dispersion term, vibrational entropy or narrowing of the gap by vibrations.", "lab_check": {"result": "This kind missed most of the marks that were set before it was compared with measurements. Only its levels passed. The figures are HSE06's, mostly for Si, Ge and GaN, and no gate oxide or silicon nitride was checked.", "levels": "Passed in HSE06 and DD-r²SCAN, and missed in the other two. 55 of 57 were found, and missed by 0.13 eV on average (10% of the gap), and by up to 0.67. DD-r²SCAN's missed by 0.13, HISS's by 0.18 and r²SCAN's by 0.28. Differences within a host missed by 0.14 eV, which is 90% of their mean size, though those over 0.2 eV had the right sign in 93% of pairs. The only three in oxides (Ga₂O₃ and ZnO) were all about 0.4 eV too shallow (34 to 71% of their depth). HSE06's gaps of GaN and AlN are 8% too narrow, and the other hybrids' 5 to 16% too wide. Oxides' gaps may be further off.", "relaxation_energies": "Missed. 20 were too large by 0.17 eV on average (53% of the measured mean), as an offset and not a factor, and the other hybrids' were larger still. In GaN about 0.07 eV of that comes from how the measured ones are defined. Changes within a host were good to 28%, and those over 0.1 eV had the right sign in 96% of pairs. Ten phonon energies were 37% too low, largely as they leave out the ions beyond the cell.", "light": "Missed. All 16 energies were too low, by 0.45 eV on average (17%; DD-r²SCAN's missed by 12% and HISS's by 11%) and by up to 1.3 in ZnO, though changes over 0.2 eV within a host all had the right sign. Ten widths in GaN were within 11% on average, but their order was unreliable.", "cross_sections": "Missed badly. 30 of 44 got a value. The 16 that release under three times their relaxation energy were off by a median factor of 10, and by up to 10⁵. The other 14 were off by a median factor of about 6,000, and by up to 10¹⁰ or more, nearly all too low, as were all 7 at attractive centres.", "barriers": "Missed. The cross-sections' own had a value for only 11, which missed by 0.02 eV on average, or as much as their size. Of the 16 classical barriers on the curves, 8 were under 0.1 eV, and the rest were 0.12 to 2.3 eV. So a high barrier or a small cross-section here doesn't show that the real capture is slow."}, "known_error": "A random sample, of 69 levels of 25 defects, was repeated in HSE06 in a cell about twice as large, at one k-point. In gaps over 2 eV the levels moved by 0.3% of the gap on average, the relaxation energies by 1.5% of their mean and the barriers by 5% of theirs. In narrower gaps those were 1.3%, 7% and 27%, the last mostly in a few cases. Cross-sections typically moved under twofold, but at worst by over 10⁵ (in Ge). By the later, fuller set of those repeats, about one in nine distances between the minima, and one in seven Huang–Rhys factors, moved by 10% or more. Searching 26 crossings in all coordinates changed their barriers by about 20% of their mean, and lowered 5 by over 0.1 eV. In a small cell, VASP's HSE06 repeated 172 sums of the two relaxation energies to 0.3% of their mean in the wider gaps, and to 0.5% in the narrower. In one more it ended in another electronic state, and was 55% higher. A barrier that rests on an extended curve is rough. Searching 47 defects again, with three times the random moves, found a state that was over 0.1 eV lower at 5 of their 154 stable charges (3%), all in oxides.", "definitions": "Q is the mass-weighted distance along the straight line from the higher charge's minimum (x = 0) to the lower's (x = 1). A charge's relaxation energy is its energy at the other's structure above its own minimum. Its phonon energy is from the cell's curvature along Q about that minimum, and its Huang–Rhys factor counts the phonons in its relaxation. A barrier on the curves is the least classical energy at which the two states meet, with the carrier at its band's edge. Tunnelling or a crossing off the line can make a real activation energy far lower, and a repulsive centre's field adds to it. Marcus's is (released − λ)²/4λ, for the mean relaxation energy λ, where the two are within twofold. A capture is inverted if it releases more than the final charge's relaxation energy. Light's energies are vertical ones, between the level and that band's edge. They're given where they lie in the gap and both charges keep the carrier on the defect, and don't show that it glows. A width is at half height, for a Gaussian. It takes one vibration along the line for all those in the cell, and so is narrower than they would give wherever soft and stiff ones both take part. A cross-section is for direct capture by many phonons alone, into one final structure, and is the coefficient over √(3kT/m), with the density-of-states mass. It leaves out capture through excited or hydrogen-like states, other vibrations, Auger capture and light, so a real one can be far larger. The carrier is taken to be in its band, though many oxides trap holes by themselves. A host's atom between the sites, with an empty site beside it, has sometimes just swung aside by about 1 Å, with its bonds whole. A small v is a vacancy.", "notes_with_values_in_HSE06_unless_they_name_another_method": ["Some of these results are doubtful; see the notes after them."], "band_gap_eV": {"HSE06": 8.11, "DD-r²SCAN": 10.15, "HISS": 9.45, "r²SCAN": 7.15}, "level_above_valence_band_eV": {"HSE06": 0.53, "DD-r²SCAN": 1.19, "HISS": 0.77, "r²SCAN": 0.02}, "distance_between_the_minima_u½Å": {"HSE06": 1.19, "DD-r²SCAN": 1.25, "HISS": 1.23, "r²SCAN": 1.11}, "longest_move_of_an_atom_Å": {"HSE06": 0.11, "DD-r²SCAN": 0.12, "HISS": 0.12, "r²SCAN": 0.1}, "part_of_each_relaxation_energy_from_ions_beyond_the_cell_eV": 0.39, "states": [{"charge": 4, "net_spin_μB": 0, "structure_in_HSE06": "One Re lies on a 6-fold site of Al, with 6 O at 1.79 to 1.92 Å.", "relaxation_energy_eV": {"HSE06": 1.09, "DD-r²SCAN": 1.2, "HISS": 1.21, "r²SCAN": 0.94}, "phonon_energy_meV": {"HSE06": 66, "DD-r²SCAN": 68, "HISS": 68, "r²SCAN": 63}, "Huang_Rhys_factor": {"HSE06": 14.0, "DD-r²SCAN": 16.0, "HISS": 16.0, "r²SCAN": 12.0}}, {"charge": 3, "net_spin_μB": 1, "structure_in_HSE06": "One Re lies on a 6-fold site of Al, with 6 O at 1.78 to 1.97 Å.", "relaxation_energy_eV": {"HSE06": 1.11, "DD-r²SCAN": 1.22, "HISS": 1.23, "r²SCAN": 0.98}, "phonon_energy_meV": {"HSE06": 66, "DD-r²SCAN": 67, "HISS": 68, "r²SCAN": 64}, "Huang_Rhys_factor": {"HSE06": 14.0, "DD-r²SCAN": 16.0, "HISS": 16.0, "r²SCAN": 13.0}}], "electron_capture": {"reaction": "Re_Al(+4) + e⁻ → Re_Al(+3)", "centre": "attractive", "energy_released_eV": {"HSE06": 7.59, "DD-r²SCAN": 8.96, "HISS": 8.67, "r²SCAN": 7.13}, "barrier_rests_on_an_extended_curve_in": "HSE06, DD-r²SCAN, HISS and r²SCAN", "barrier_on_the_curves_eV": {"HSE06": "over 2.5", "DD-r²SCAN": "over 2.5", "HISS": "over 2.5", "r²SCAN": "over 2.5"}, "Marcus's_barrier_eV": {"HSE06": "over 2.5", "DD-r²SCAN": "over 2.5", "HISS": "over 2.5", "r²SCAN": "over 2.5"}, "emitted_light_eV": {"HSE06": 6.48, "DD-r²SCAN": 7.74, "HISS": 7.45, "r²SCAN": 6.15}, "its_width_at_0_K_eV": {"HSE06": 0.68, "HISS": 0.73, "r²SCAN": 0.66}, "doubts_on_the_cross_section": "In HSE06 the capture releases over three times its relaxation energy, where one vibration gives far too little, and other routes usually take over. An attractive centre often captures much faster through its hydrogen-like states.", "direct_multiphonon_cross_section_at_300_K_cm²": {"HSE06": "under 1e-24", "DD-r²SCAN": "under 1e-24", "HISS": "under 1e-24", "r²SCAN": "under 1e-24"}, "in_HSE06": {"coupling_eV_per_u½Å": 0.019, "coupling_taken_at": "Re_Al(+3)", "Sommerfeld_factor_at_300_K": 40.0}}, "hole_capture": {"reaction": "Re_Al(+3) + h⁺ → Re_Al(+4)", "centre": "repulsive", "energy_released_eV": {"HSE06": 0.53, "DD-r²SCAN": 1.19, "HISS": 0.77, "r²SCAN": 0.02}, "barrier_on_the_curves_eV": {"HSE06": 0.07, "DD-r²SCAN": 0.0, "HISS": 0.04}, "Marcus's_barrier_eV": {"HSE06": 0.07, "DD-r²SCAN": 0.0, "HISS": 0.04, "r²SCAN": 0.23}, "absorbed_light_that_frees_the_carrier_eV": {"HSE06": 1.63, "DD-r²SCAN": 2.41, "HISS": 2.0, "r²SCAN": 1.0}, "doubts_on_the_cross_section": "The coupling is that of one of several orbitals of nearly the same energy, so the carrier's own may differ. A point charge overstates the repulsion of so heavy or weakly screened a carrier.", "direct_multiphonon_cross_section_at_300_K_cm²": {"HSE06": "under 1e-24", "DD-r²SCAN": 5.5e-24, "HISS": 1.6e-24, "r²SCAN": "under 1e-24"}, "in_HSE06": {"coupling_eV_per_u½Å": 0.0054, "coupling_taken_at": "Re_Al(+4)", "Sommerfeld_factor_at_300_K": 5e-08}}, "agreement_between_methods": {"the_level_lies": {"in the gap's lower half": "HSE06, DD-r²SCAN, HISS and r²SCAN"}, "the_lower_barrier_on_the_curves_is": {"the hole's": "HSE06, DD-r²SCAN, HISS and r²SCAN"}, "the_electron's_capture_is": {"inverted": "HSE06, DD-r²SCAN, HISS and r²SCAN"}, "the_hole's_capture_is": {"not inverted": "HSE06, DD-r²SCAN, HISS and r²SCAN"}, "range_of_λ_among_the_hybrids_as_percent_of_its_mean": 10}, "atoms_in_HSE06": {"orbital_that_takes_the_carrier": "By Löwdin's projections at x = 0.5 and one k-point, which can make like atoms differ, it has 57% on Re1 (mostly d), 11% on O2 (mostly p), 9% on O3 (mostly p) and 6% on O4 (mostly p), and 1% on the half of the atoms that is furthest from the defect.", "bonds_and_near_distances_that_change_most_Å_from_+4_to_+3": ["O2–Al4 2.231 → 2.070", "Al2–O3 2.218 → 2.106", "Al5–O3 2.232 → 2.130", "O2–Al3 2.218 → 2.122", "O2–Re1 1.786 → 1.878", "O3–Re1 1.786 → 1.863"], "columns": "atom | place at x = 0, in Å from the defect's middle | move to x = 1, in Å | moments at x = 0 and 1, in μB | Bader charges likewise", "nearest_atoms": ["Re1 | 0.00 0.00 0.00 | 0.00 -0.01 0.02 | 0.00 0.70 | 3.24 2.98", "O1 | 0.77 -1.34 0.89 | 0.01 0.01 0.04 | 0.00 -0.01 | -1.21 -1.24", "O2 | 0.77 1.34 0.89 | -0.02 0.10 0.05 | 0.00 0.09 | -1.21 -1.38", "O3 | -1.55 0.00 0.89 | -0.10 -0.04 0.00 | 0.00 0.07 | -1.21 -1.35", "O4 | 1.47 -0.04 -1.24 | 0.02 0.02 -0.03 | 0.00 0.05 | -1.43 -1.49", "O5 | -0.77 -1.25 -1.24 | -0.02 -0.01 -0.01 | 0.00 0.03 | -1.43 -1.46", "O6 | -0.70 1.29 -1.24 | 0.00 -0.01 0.00 | 0.00 0.00 | -1.43 -1.46", "Al1 | 0.00 0.00 -2.85 | 0.01 -0.01 0.06 | 0.00 0.00 | 2.58 2.58", "Al2 | -2.53 -1.48 -0.43 | 0.03 0.04 0.02 | 0.00 0.01 | 2.59 2.59", "Al3 | -0.02 2.93 -0.43 | 0.01 -0.04 0.02 | 0.00 0.00 | 2.59 2.59", "Al4 | -0.02 2.84 2.35 | 0.01 -0.04 -0.04 | 0.00 0.01 | 2.59 2.59", "Al5 | -2.45 -1.43 2.35 | 0.01 0.02 -0.03 | 0.00 0.00 | 2.59 2.59"]}, "curves_in_HSE06": {"columns": "x | Q in u½Å | the cell's energy in eV above its own minimum, of Re_Al(+4) | of Re_Al(+3). Brackets mark a point that the curve leaves out, as one charge's electrons are changing their state there or before it, and a dash one that wasn't obtained.", "points": ["-1.81 | -2.15 | 2.611 | –", "-1.35 | -1.60 | 1.409 | –", "-0.90 | -1.06 | 0.609 | –", "-0.44 | -0.53 | 0.145 | (1.392)", "0.00 | 0.00 | 0.000 | 0.711", "0.25 | 0.30 | 0.045 | 0.405", "0.50 | 0.59 | 0.177 | 0.181", "0.75 | 0.89 | 0.394 | 0.045", "1.00 | 1.19 | 0.693 | 0.000", "1.44 | 1.71 | 1.403 | 0.141", "1.91 | 2.26 | 2.385 | 0.601", "2.38 | 2.82 | (3.491) | 1.403", "2.87 | 3.41 | – | 2.606"]}, "host_crystal": {"primitive_cell_Å": ["-4.7596 0.0000 0.0000", "2.3798 -4.1219 0.0000", "-2.3798 1.3740 4.3321"], "supercell_matrix": [[-2, -3, -1], [0, 2, -1], [3, 0, -1]], "nearest_image_Å": 12.7, "means_over_directions_in_r²SCAN": {"optical_permittivity": 3.1, "static_permittivity": 10.1, "mean_longitudinal_optical_phonon_meV": 108}, "masses_of_one_band_and_valley_in_HSE06": {"electron": {"density_of_states": 0.38, "harmonic_mean": 0.38}, "hole": {"density_of_states": 2.1, "harmonic_mean": 0.9}}}, "notes_on_the_results": {"notes_with_values_in_HSE06_unless_they_name_another_method": ["In HSE06, DD-r²SCAN, HISS and r²SCAN the charge correction of Re_Al(+4) is large or fits poorly, so the level is less sure.", "In DD-r²SCAN the carrier changes its orbital on the defect between the minima. The curves keep to one orbital, so barriers beyond that change are less sure."]}, "run_times": ["HSE06 relaxation and search for lower electronic states in our DFT code, 3 runs (190 atoms): 22 to 34 s each on one H100.", "HSE06 in our DFT code: both charges' relaxations, the points of both curves, and the searches for lower electronic states (190 atoms): 183 s on one H100.", "HSE06 relaxation of the perfect supercell, and band edges in the primitive cell, in our DFT code (190 atoms): 22 s on one H200.", "HSE06 electron–phonon couplings with the band edges in our DFT code (190 atoms): 123 s on one H100.", "DD-r²SCAN in our DFT code: both charges' relaxations, the points of both curves, and the searches for lower electronic states (190 atoms): 348 s on one H100.", "DD-r²SCAN relaxation of the perfect supercell, and band edges in the primitive cell, in our DFT code (190 atoms): 14 s on one H200.", "HISS in our DFT code: both charges' relaxations, the points of both curves, and the searches for lower electronic states (190 atoms): 245 s on one H100.", "HISS relaxation of the perfect supercell, and band edges in the primitive cell, in our DFT code (190 atoms): 28 s on one H200.", "r²SCAN in our DFT code: both charges' relaxations, the points of both curves, and the searches for lower electronic states (190 atoms): 757 s on 32 vCPUs (AMD EPYC 9755).", "r²SCAN relaxation of the perfect supercell, and band edges in the primitive cell, in our DFT code (190 atoms): 12 s on 32 vCPUs (AMD EPYC)."]}